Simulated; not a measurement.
{"formula": "La6FeSn2", "space_group": "Fm-3m", "property": "magnetic ground state among collinear orders", "method": {"name": "r²SCAN", "program": "dft", "known_error": "On metals of V to Ni other than oxides and halides in our tests, it told rightly whether a magnet has a net moment or is an antiferromagnet in 82 of 96, made strong magnets' net moments 14% too large on average, and gave moments to 13 of 22 that have no magnetic order. Its competing phases and elements may have used any of our builds. Put on one zero, their energies agreed within 0.13 meV per atom in nine of ten, but about one magnetic run in fifty ended in another state."}, "notes": ["The values leave out spin–orbit coupling.", "r²SCAN puts the magnetic metals Cr, Fe and Co too low in energy beside many of their compounds, so one that has been made can seem unstable, most of all where that element is among its competing phases."], "structure": {"cell": {"a": 10.358}, "sites": [["La", "24e", 0.2511, 0, 0], ["Fe", "4a", 0, 0, 0], ["Sn", "8c", 0.25, 0.25, 0.25]], "relaxed_in": "r²SCAN", "starting_structure": "a calculated one from the Alexandria database"}, "values": {"magnetic_order": "none", "kind_of_order_is_decided_in_this_method": true, "net_moment_μB_per_formula_unit": 0.0}, "ground_state": {"method": "r²SCAN", "program": "dft", "energy_above_hull_meV_per_atom": 30}, "notes_on_the_results": {"notes": ["No lower state came from starting with parallel or opposed spins. The first, coarse run had moments, which died in the relaxation."]}}